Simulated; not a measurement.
{"formula": "Ba5Mg4Ga4", "space_group": "I4/m", "property": "Bader charges", "method": {"name": "r²SCAN, with Bader's analysis of the density", "program": "our DFT code", "known_error": "In our tests on over 100 crystals, our DFT code's and VASP's mean charges of an element differed by 0.01 e in the median, and by about 0.3 e at most, in perchlorates, where our DFT code's match a calculation with all the electrons."}, "notes": ["Sites are numbered by element in the order of the structure's list, and are given only where an element's atoms differ by 0.05 e or more.", "A Bader charge is not an oxidation state: in a salt it's usually smaller, and in an alloy it also counts how the atoms share the space.", "Our own script averages the atoms' charges, and gives any maximum of the density on a bond between two like atoms of a non-metal or metalloid to those atoms.", "Electrons between the atoms, as in an electride, count as an atom's unless the density has a maximum there."], "caution": "The crystal's structure or ground state is in some doubt; see the notes after the results.", "structure": {"cell": {"a": 12.978, "c": 4.918}, "sites": [["Ba", "2a", 0, 0, 0], ["Ba", "8h", 0.2907, 0.3619, 0], ["Mg", "8h", 0.1028, 0.5656, 0], ["Ga", "8h", 0.0454, 0.2756, 0]], "relaxed_in": "r²SCAN", "starting_structure": "a calculated one from the Alexandria database"}, "values": {"mean_charges_e": {"Ba": 0.94, "Mg": 1.12, "Ga": -2.29}, "charges_of_unlike_sites_e": {"Ba1": 0.62, "Ba2": 1.02}, "mean_basin_volumes_Å3": {"Ba": 34.4, "Mg": 12.3, "Ga": 48.2}}, "ground_state": {"method": "r²SCAN", "program": "our DFT code", "energy_above_hull_meV_per_atom": 46, "magnetic_order": "ferromagnetic", "kind_of_order_is_decided_in_this_method": false}, "notes_on_the_results": {"notes": ["The remaining notes are on the crystal's structure and ground state.", "The magnetic order is undecided, since a rougher run with opposed spins, which are slight within the atomic spheres, ended near or below parallel spins and wasn't followed up. DFT often gives a metal weak moments that the real one lacks, so this one's may not be real."]}, "run_times": {"this_property": ["Our DFT code, r²SCAN single point with Bader charges (13 atoms, 320 k-points, spin-polarised): 44 s on 16 vCPUs (AMD EPYC)."]}}